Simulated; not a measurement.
{"formula": "K3Na3PbI8", "space_group": "R-3m", "property": "electric field gradients and quadrupole couplings", "method": {"name": "r²SCAN+rVV10", "program": "dft", "known_error": "In our tests on 74 crystals, 83 quadrupole couplings of various elements lay typically 10% from the measured ones, and within 25% four times in five, though small ones can be far off."}, "notes": ["The gradients are for atoms at rest. Vzz is the tensor's principal value of largest size. A coupling is the size of eQVzz/h, for the isotope's tabulated quadrupole moment Q (Stone, IAEA, INDC(NDS)-0833, 2021). A site's number counts its element's sites in the structure's order.", "Spin–orbit coupling is left out, which can move the gradients at and beside Pb and I. In our tests it moved some heavy elements' by next to nothing, and Bi's in Bi₂Se₃ by over half.", "We haven't compared a gradient at Pb with measurement, so the known error doesn't cover it.", "The remaining notes are on the crystal's structure and ground state.", "Without spin–orbit coupling, the gap in r²SCAN+rVV10 of a halide of Tl or Pb is typically about 10% too narrow.", "With spin–orbit coupling a gap in r²SCAN+rVV10 is usually too narrow, so it needn't be nearer the real one than the gap without."], "values": {"sites": {"K": {"Vzz_1e21_V_per_m2": -0.58, "asymmetry": 0.36, "isotope": "39K", "quadrupole_coupling_size_MHz": 0.841, "highest_NQR_line_MHz": 0.429}, "Na": {"Vzz_1e21_V_per_m2": 0.053, "asymmetry": 0.53, "isotope": "23Na", "quadrupole_coupling_size_MHz": 0.134, "highest_NQR_line_MHz": 0.07}, "Pb": {"Vzz_1e21_V_per_m2": 1.31, "asymmetry": 0.0}, "I1": {"Vzz_1e21_V_per_m2": 1.35, "asymmetry": 0.0, "Vzz_axis": "along c", "isotope": "127I", "quadrupole_coupling_size_MHz": 22.4, "highest_NQR_line_MHz": 6.73}, "I2": {"Vzz_1e21_V_per_m2": 11.6, "asymmetry": 0.12, "Vzz_axis": "towards a neighbouring Pb", "isotope": "127I", "quadrupole_coupling_size_MHz": 193, "highest_NQR_line_MHz": 57.7}}}, "structure": {"cell": {"a": 9.291, "c": 23.872}, "sites": [["K", "9d", 0.5, 0, 0.5], ["Na", "9e", 0.5, 0, 0], ["Pb", "3a", 0, 0, 0], ["I", "6c", 0, 0, 0.2583], ["I", "18h", 0.1681, 0.8319, 0.0754]], "relaxed_in": "r²SCAN+rVV10", "starting_structure": "a calculated one from the Alexandria database"}, "ground_state": {"method": "r²SCAN+rVV10", "program": "dft", "energy_above_hull_meV_per_atom": 9, "magnetic_order": "none"}, "notes_on_the_results": {"notes": ["By Löwdin's projections, I1's p orbital along the axis of Vzz holds 1.91 electrons, and the two across it 1.91 each on average; I2's p orbital along the axis of Vzz holds 1.77 electrons, and the two across it 1.90 each on average. These counts move charge from anions to cations, so they compare only between sites with like neighbours, and to about 0.03 electron. In our tests an imbalance of under 0.2 electron followed the gradient poorly."]}, "run_times": {"this_property": ["r²SCAN+rVV10 single point with electric field gradients (15 atoms, 4×4×4 k-mesh): 48 s on 4 vCPUs (Intel Xeon).", "r²SCAN+rVV10 single point (15 atoms, 4×4×4 k-mesh): 70 s on 4 vCPUs (Intel Xeon).", "Together these used 7.9 vCPU-minutes."]}}